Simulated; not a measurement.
{"formula": "La8Sn5Bi", "space_group": "I-4", "property": "electric field gradients and quadrupole couplings", "method": {"name": "r²SCAN", "program": "dft", "known_error": "In our tests on 74 crystals, 83 quadrupole couplings of various elements lay typically 10% from the measured ones, and within 25% four times in five, though small ones can be far off."}, "notes": ["The gradients are for atoms at rest. Vzz is the tensor's principal value of largest size. A coupling is the size of eQVzz/h, for the isotope's tabulated quadrupole moment Q (Stone, IAEA, INDC(NDS)-0833, 2021, and for Bi arXiv:2503.19488). A site's number counts its element's sites in the structure's order. The gradients are calculated with harder PAW data than usual, which can change the gradients at elements other than Bi by about a tenth.", "Spin–orbit coupling is left out, which can move the gradients at and beside Sn and Bi. In our tests it moved some heavy elements' by next to nothing, and Bi's in Bi₂Se₃ by over half."], "caution": "Some of these results are doubtful; see the notes after them.", "structure": {"cell": {"a": 9.852, "c": 9.848}, "sites": [["La", "8g", 0.07, 0.3179, 0.9412], ["La", "8g", 0.0711, 0.1769, 0.3059], ["Sn", "2a", 0, 0, 0], ["Sn", "8g", 0.1259, 0.2496, 0.6237], ["Bi", "2c", 0, 0.5, 0.25]], "relaxed_in": "r²SCAN", "starting_structure": "a calculated one from the Alexandria database"}, "values": {"sites": {"La1": {"Vzz_1e21_V_per_m2": -4.85, "asymmetry": 0.61, "isotope": "139La", "quadrupole_coupling_size_MHz": 24.2, "highest_NQR_line_MHz": 4.98}, "La2": {"Vzz_1e21_V_per_m2": -6.02, "asymmetry": 0.31, "isotope": "139La", "quadrupole_coupling_size_MHz": 30.0, "highest_NQR_line_MHz": 6.36}, "Sn1": {"Vzz_1e21_V_per_m2": 6.24, "asymmetry": 0.0}, "Sn2": {"Vzz_1e21_V_per_m2": 5.48, "asymmetry": 0.29}, "Bi": {"Vzz_1e21_V_per_m2": 17.5, "asymmetry": 0.0, "Vzz_axis": "along c", "isotope": "209Bi", "quadrupole_coupling_size_MHz": 178, "highest_NQR_line_MHz": 29.7}}}, "ground_state": {"method": "r²SCAN", "program": "dft", "energy_above_hull_meV_per_atom": 2, "magnetic_order": "none"}, "notes_on_the_results": {"notes": ["By Löwdin's projections, Bi's p orbital along the axis of Vzz holds 1.26 electrons, and the two across it 1.27 each on average. These counts move charge from anions to cations, so they compare only between sites with like neighbours, and to about 0.03 electron. In our tests an imbalance of under 0.2 electron followed the gradient poorly.", "At La1, La2, Sn1 and Sn2, a coarser mesh of k-points may change the gradient by up to a quarter, or by 0.04 × 10²¹ V/m² where it is small."]}, "run_times": {"this_property": ["r²SCAN single point with electric field gradients, 2 runs (14 atoms, 800 eV cutoff): 80 s (192 k-points) and 1.8 min (500 k-points) on 16 vCPUs (AMD EPYC).", "r²SCAN single point (14 atoms, 192 k-points): 31 s on 16 vCPUs (AMD EPYC).", "Together these used 59 vCPU-minutes."]}}